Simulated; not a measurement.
{"material": "amorphous As₃₁Ge₂₂Te₄₇", "nominal_atomic_percent": {"As": 31.0, "Ge": 22.0, "Te": 47.0}, "how_its_cells_were_made": "A learned potential (a NEP) cooled 6 melts of about 100 atoms (starting temperature 1200 K) at 0.7 K/ps, under 0.3 GPa, and another, PET-MAD, annealed them. VASP, in r²SCAN+rVV10 without spin, then relaxed each glass's atoms and volume at 0 K. The melts were cooled under a load, which was chosen to bring six trial glasses near their measured densities. So fast a quench leaves more disorder than a real glass has, and the composition may really crystallise or unmix.", "cells": 6, "density": {"method": "The volume that VASP's r²SCAN+rVV10 gave after the learned potential's quench.", "known_error": "It was about 4% under the measured density in 32 chalcogenide glasses and films.", "g_per_cm3": 5.27}, "thermal_conductivity": {"method": "Calculated by the harmonic theory of Allen and Feldman, in r²SCAN+rVV10 without spin, by our plane-wave PAW DFT code. That relaxed each cell's atoms again at its volume, to 0.003 eV/Å, and found its force constants by perturbation theory, at 300 eV and Γ. They were interpolated to 4×4×4 wavevectors, with the long-ranged forces of the Born charges. Those forces are left out in cells 1, 2 and 4, where the filled and empty levels at that k-point, which may be a defect's, lie within 0.5 eV, and the levels there are smeared by 0.05 eV. A mode's diffusivity sums its couplings to the others by the heat flux, and we gave that sum's delta function a Gaussian's standard deviation of 0.32 to 0.35 meV, which is four spacings of the lower half of the modes. The modes have Bose–Einstein statistics, and the structure is frozen at every temperature. Anharmonicity, the long free paths of sound waves, any electrons' heat and a film's interfaces are left out.", "known_error": "It usually reads low, and it failed its check on changes. For about 35 chalcogenide glasses and films at room temperature, it gave a median of about 0.75 of the measured value, and 0.6 to 1.15 for eight in ten. Most bulk selenides read about 0.7, as did Ge₂Sb₂Te₅, the best-measured film, while one laboratory's films and two Te-rich glasses mostly read high. It followed the changes among bulk Ge–Ga–Se glasses, but among like tellurides it did worse than assuming none. Other temperatures are unchecked, and many such glasses soften or crystallise below 600 K.", "numerical_tests": "In tests on about ten chalcogenide cells, another k-point moved the value at 300 K by up to 4%, and the recommended 500 eV by about 1% at most. Leaving out the Born charges' forces lowered it by 2 to 6%. VASP's force constants, with our own sum, gave 7% more in one cell. Twice the atoms moved GeSe₂'s by −1 ± 3%.", "at_300_k_w_per_m_k": 0.139, "its_standard_error_over_the_cells": 0.004, "by_cell_at_300_k_w_per_m_k": {"1": 0.13, "2": 0.146, "3": 0.147, "4": 0.139, "5": 0.146, "6": 0.127}, "thermal_diffusivity_at_300_k_mm2_per_s": 0.109, "by_temperature_w_per_m_k": {"100 K": 0.129, "150 K": 0.135, "200 K": 0.137, "250 K": 0.139, "300 K": 0.139, "400 K": 0.14, "500 K": 0.14, "600 K": 0.14}}, "minimum_thermal_conductivity": {"method": "Cahill and Pohl's formula, for comparison, with the speeds of sound from Voigt's averages of VASP's r²SCAN+rVV10 elastic constants. For those a learned potential proposed how the ions follow a strain.", "known_error": "It reads high. For about 35 chalcogenides, the value at 300 K was a median 1.3 times the measured one, and 1.1 to 2.1 for eight in ten. Such cells' Young's moduli average about 14% under the measured ones, so the speeds are probably a little low.", "longitudinal_and_transverse_speeds_km_per_s": [2.41, 1.31], "at_300_k_w_per_m_k": 0.28, "at_high_temperature_w_per_m_k": 0.28}, "thermodynamics": {"method": "Our harmonic sums over the same r²SCAN+rVV10 modes of our DFT code, at constant volume.", "known_error": "They weren't checked against measurements. They leave out anharmonicity, expansion, the glass transition and the configurational entropy.", "heat_capacity_j_per_g_k": {"100 K": 0.189, "150 K": 0.218, "200 K": 0.231, "250 K": 0.238, "300 K": 0.242, "400 K": 0.246, "500 K": 0.248, "600 K": 0.249}, "vibrational_entropy_at_300_k_j_per_k_and_mole_of_atoms": 44.1, "zero_point_energy_mev_per_atom": 23.0}, "vibrations": {"method": "Our sums over the same harmonic r²SCAN+rVV10 modes and Allen–Feldman diffusivities of our DFT code, with the cells pooled. A participation ratio is 1 where all atoms share a mode's energy equally.", "known_error": "They weren't checked against measurements. In four cells of various glasses, VASP's wavenumbers agreed within about 5 cm⁻¹ (root mean square). So small a cell describes the lowest band poorly, and overstates a localised mode's participation ratio.", "columns": ["per cent of the modes", "their mean diffusivity in mm²/s", "per cent of the conductivity at 300 K", "their mean participation ratio at Γ", "per cent of the infrared intensity at Γ, by the Born charges of cells 3, 5 and 6"], "by_wavenumber_per_cm": {"0 to 20": [2.4, 0.515, 11.6, 0.32, 0.3], "20 to 40": [9.9, 0.279, 26.1, 0.4, 3.6], "40 to 60": [13.3, 0.197, 24.7, 0.43, 6.2], "60 to 80": [13.5, 0.142, 18.0, 0.43, 8.2], "80 to 100": [10.4, 0.095, 9.3, 0.39, 8.1], "100 to 120": [5.2, 0.044, 2.1, 0.23, 7.2], "120 to 140": [4.8, 0.028, 1.2, 0.14, 11.3], "140 to 160": [5.3, 0.025, 1.2, 0.13, 10.3], "160 to 180": [5.1, 0.018, 0.8, 0.1, 10.4], "180 to 200": [7.6, 0.02, 1.3, 0.13, 10.1], "200 to 220": [8.8, 0.024, 1.8, 0.16, 11.4], "220 to 240": [7.5, 0.021, 1.3, 0.13, 8.2], "240 to 260": [5.1, 0.011, 0.5, 0.08, 4.1], "260 to 280": [1.3, 0.002, 0.0, 0.03, 0.7]}}, "dielectric_response": {"method": "Perturbation theory in r²SCAN+rVV10 by our DFT code, on one shifted k-point, with the ions' part from the harmonic modes at Γ. One soft mode can dominate that part in a cell, so these are medians over cells 3, 5 and 6.", "known_error": "These weren't checked against measurements, and defect levels in a quenched cell's gap can inflate them. In 99 chalcogenide cells the electronic constant was a median 6% above that of a method in VASP, and the static one 9%. In cells 3, 5 and 6, the program warned that the k-points may be too few for this response.", "electronic_dielectric_constant": 15.2, "static_dielectric_constant": 24.8, "mean_born_charges_e": {"As": 0.23, "Ge": 2.0, "Te": -1.15}}, "run_times": ["r²SCAN+rVV10 relaxation, perturbation theory and Allen–Feldman sums in our DFT code, 3 runs (98 to 102 atoms): 1,155 to 2,789 s each on 16 vCPUs (AMD EPYC).", "r²SCAN+rVV10 relaxation, perturbation theory with a field and Allen–Feldman sums in our DFT code, 3 runs (98 to 102 atoms): 932 to 3,094 s each on 16 vCPUs (AMD EPYC)."]}